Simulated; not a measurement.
{"formula": "AgPtAsO6", "space_group": "P-31c", "property": "phonon spectrum", "method": {"name": "harmonic phonons by finite displacements in r²SCAN", "program": "The DFT code for the forces and phonopy 4.13 for the interpolation, with our own scripts for the force constants and sums", "known_error": "In our tests on crystals that r²SCAN makes magnetic metals, the highest optical frequency at Γ, without any longitudinal shift, was typically 4% from the measured one and at worst 19% (12 crystals), but it gave a stable ferromagnet (hcp Co) a large imaginary mode in two programs."}, "notes": ["The force constants are from frozen waves at 4 distinct wavevectors, on a superlattice that is at least 10 Å across. The softest waves were calculated again with more k-points.", "The electrons are smeared by 0.15 eV, which weakens any anomaly that comes from the Fermi surface.", "The sums over the modes are given whether or not the crystal survives to each temperature, and leave out anharmonicity, thermal expansion, the electrons' part and the spins' part.", "The k-points can move a metal's low modes far: in our tests a denser mesh raised one by half in one metal, and made a large imaginary one real in another.", "The spectrum is that of this magnetic state, and weak moments that the real metal lacks could hide an instability.", "An instability that the Fermi surface causes between the calculated wavevectors could be missed, as could a weak one to a uniform strain.", "The Debye temperature is that of a Debye spectrum with the same mean frequency, and can lie far from the usual one, which rests on the sound waves.", "Wavevectors q are in the reciprocal axes of the conventional cell.", "The values leave out spin–orbit coupling.", "The remaining notes are on the crystal's structure and ground state.", "Without a U, r²SCAN can turn an insulating oxide or halide with moments into a metal.", "r²SCAN can give a metal moments that are too large, or that the real one lacks, and can choose the wrong order."], "caution": "Some of these results are doubtful; see the notes after them.", "values": {"has_imaginary_modes": null, "highest_frequency_cm-1": 683, "optical_frequencies_at_gamma_cm-1": [11, 11, 91, 119, 131, 131, 149, 166, 166, 189, 189, 233, 233, 246, 246, 279, 291, 322, 322, 324, 324, 340, 340, 351, 359, 362, 362, 461, 461, 493, 493, 495, 507, 507, 516, 540, 540, 587, 587, 607, 607, 622, 624, 632, 632, 636, 636, 638, 648, 674, 674], "frequencies_at_zone_boundary_cm-1": {"A": [14, 14, 14, 14, 65, 65, 137, 137, 151, 151, 151, 151, 190, 190, 239, 239, 239, 239, 285, 285, 322, 322, 322, 322, 353, 353, 353, 353, 353, 353, 487, 487, 487, 487, 508, 508, 516, 516, 516, 516, 591, 591, 591, 591, 623, 623, 632, 632, 644, 644, 662, 662, 662, 662], "M": [58, 85, 88, 101, 103, 122, 126, 133, 135, 138, 143, 168, 184, 193, 230, 230, 241, 257, 259, 277, 277, 280, 287, 304, 312, 343, 360, 362, 381, 399, 469, 477, 494, 498, 504, 522, 529, 551, 553, 563, 564, 568, 596, 602, 605, 616, 630, 631, 634, 648, 653, 660, 676, 681], "L": [80, 80, 94, 94, 112, 112, 131, 131, 134, 134, 154, 154, 188, 188, 232, 232, 248, 248, 266, 266, 278, 278, 300, 300, 329, 329, 360, 360, 391, 391, 486, 486, 489, 489, 510, 510, 538, 538, 552, 552, 572, 572, 589, 589, 614, 614, 630, 630, 645, 645, 664, 664, 672, 672]}, "dispersion_cm-1": {"(ζ, 0, 0)": {"ζ = 0": [0, 0, 0, 11, 11, 91, 119, 131, 131, 149, 166, 166, 189, 189, 233, 233, 246, 246, 279, 291, 322, 322, 324, 324, 340, 340, 351, 359, 362, 362, 461, 461, 493, 493, 495, 507, 507, 516, 540, 540, 587, 587, 607, 607, 622, 624, 632, 632, 636, 636, 638, 648, 674, 674], "ζ = 1/4*": [22, 58, 73, 81, 107, 111, 116, 134, 138, 151, 154, 159, 172, 179, 232, 234, 245, 249, 272, 279, 298, 306, 308, 320, 324, 338, 353, 361, 372, 387, 476, 481, 486, 494, 501, 513, 529, 530, 533, 535, 576, 579, 585, 603, 623, 625, 629, 630, 631, 647, 655, 662, 670, 676], "ζ = 1/2": [58, 85, 88, 101, 103, 122, 126, 133, 135, 138, 143, 168, 184, 193, 230, 230, 241, 257, 259, 277, 277, 280, 287, 304, 312, 343, 360, 362, 381, 399, 469, 477, 494, 498, 504, 522, 529, 551, 553, 563, 564, 568, 596, 602, 605, 616, 630, 631, 634, 648, 653, 660, 676, 681]}, "(ζ, ζ, 0)": {"ζ = 0": [0, 0, 0, 11, 11, 91, 119, 131, 131, 149, 166, 166, 189, 189, 233, 233, 246, 246, 279, 291, 322, 322, 324, 324, 340, 340, 351, 359, 362, 362, 461, 461, 493, 493, 495, 507, 507, 516, 540, 540, 587, 587, 607, 607, 622, 624, 632, 632, 636, 636, 638, 648, 674, 674], "ζ = 1/3*": [94, 94, 106, 120, 120, 121, 122, 126, 126, 130, 153, 153, 197, 197, 218, 218, 230, 235, 273, 273, 281, 281, 301, 303, 326, 326, 356, 356, 385, 403, 478, 478, 487, 490, 518, 518, 539, 547, 555, 555, 575, 575, 583, 594, 599, 599, 632, 632, 646, 646, 669, 670, 670, 676], "ζ = 1/2": [58, 85, 88, 101, 103, 122, 126, 133, 135, 138, 143, 168, 184, 193, 230, 230, 241, 257, 259, 277, 277, 280, 287, 304, 312, 343, 360, 362, 381, 399, 469, 477, 494, 498, 504, 522, 529, 551, 553, 563, 564, 568, 596, 602, 605, 616, 630, 631, 634, 648, 653, 660, 676, 681]}, "(0, 0, ζ)": {"ζ = 0": [0, 0, 0, 11, 11, 91, 119, 131, 131, 149, 166, 166, 189, 189, 233, 233, 246, 246, 279, 291, 322, 322, 324, 324, 340, 340, 351, 359, 362, 362, 461, 461, 493, 493, 495, 507, 507, 516, 540, 540, 587, 587, 607, 607, 622, 624, 632, 632, 636, 636, 638, 648, 674, 674], "ζ = 1/4*": [1, 1, 16, 16, 35, 84, 125, 138, 138, 146, 162, 162, 189, 190, 234, 234, 244, 244, 281, 289, 322, 322, 323, 323, 344, 344, 352, 357, 360, 360, 471, 471, 493, 493, 500, 509, 509, 514, 532, 532, 587, 587, 599, 599, 622, 624, 632, 632, 640, 647, 647, 647, 671, 671], "ζ = 1/2": [14, 14, 14, 14, 65, 65, 137, 137, 151, 151, 151, 151, 190, 190, 239, 239, 239, 239, 285, 285, 322, 322, 322, 322, 353, 353, 353, 353, 353, 353, 487, 487, 487, 487, 508, 508, 516, 516, 516, 516, 591, 591, 591, 591, 623, 623, 632, 632, 644, 644, 662, 662, 662, 662]}}, "density_of_states": {"bin_width_cm-1": 40, "percent_of_modes": [1, 3, 7, 11, 4, 4, 7, 7, 7, 4, 0, 2, 9, 7, 7, 10, 9, 0]}, "mean_frequency_cm-1": 379, "mean_frequency_by_element_cm-1": {"Ag": 141, "Pt": 196, "As": 273, "O": 467}, "debye_temperature_of_the_mean_frequency_K": 727, "widest_gap_cm-1": 54, "branch_groups": [{"branches": 14, "range_cm-1": [0, 199], "kinetic_energy_percent": {"Ag": 40, "Pt": 30, "O": 16, "As": 14}}, {"branches": 16, "range_cm-1": [216, 407], "kinetic_energy_percent": {"O": 69, "As": 21}}, {"branches": 24, "range_cm-1": [461, 683], "kinetic_energy_percent": {"O": 94}}], "zero_point_energy_meV_per_atom": 70.5, "vibrational_free_energy_meV_per_atom": {"50 K": 70, "100 K": 69, "200 K": 60, "298 K": 45, "600 K": -38, "1000 K": -203}, "vibrational_entropy_J_per_K_mol_atoms": {"50 K": 1.4, "100 K": 4.7, "200 K": 12.0, "298 K": 18.5, "600 K": 33.2, "1000 K": 45.3}, "isochoric_heat_capacity_J_per_K_mol_atoms": {"50 K": 2.8, "100 K": 7.1, "200 K": 14.2, "298 K": 18.5, "600 K": 22.9, "1000 K": 24.2}, "isochoric_specific_heat_at_298_K_J_per_g_K": 0.351, "mean_on_site_force_constant_N_per_m": {"Ag": 146, "Pt": 711, "As": 403, "O": 231}, "rms_displacement_along_one_axis_at_298_K_Å": null, "rms_displacement_along_one_axis_at_0_K_Å": null, "rms_displacement_by_axis_at_298_K_Å": null}, "structure": {"cell": {"a": 5.041, "c": 9.232}, "sites": [["Ag", "2b", 0, 0, 0], ["Pt", "2c", "1/3", "2/3", 0.25], ["As", "2d", "2/3", "1/3", 0.25], ["O", "12i", 0.0185, 0.379, 0.6369]], "relaxed_in": "r²SCAN", "starting_structure": "a calculated one from the Alexandria database"}, "ground_state": {"method": "r²SCAN", "program": "dft", "energy_above_hull_meV_per_atom": 60, "magnetic_order": "antiferromagnetic"}, "notes_on_the_results": {"notes": ["No mode is imaginary at the wavevectors that were calculated. Between them the interpolation dips to 14i cm⁻¹ in a few modes, which is probably its own error. Calculated directly at q = (1/8, 0, 0), where it gave 13i, the lowest mode is 6 cm⁻¹.", "The mode of 11 cm⁻¹ at Γ is within the calculation's noise of zero, and so might be imaginary.", "The zone's boundary is listed only where a wave doubles the cell. The softest mode there has 45% of its kinetic energy on Pt, 23% on O, 17% on As and 15% on Ag, and moves the atoms mostly perpendicular to c.", "The displacements are unsettled and may be far off, and the sums at 50 to 200 K are less sure than the rest, since they rest on the longest waves, which the interpolation makes too soft.", "It's calculated as a metal, without LO–TO splitting, so if the real crystal has a gap, the top of each band of modes may be too low.", "The forces are those of its calculated antiferromagnetic order at 0 K.", "The dispersion's lines are in the reciprocal axes of the conventional cell, and run from Γ up to the wave that doubles the primitive cell. A point with * is interpolated, which is least sure for the lowest branches, and can make a real mode imaginary. Here the interpolation may well make the lowest modes too soft."]}, "run_times": {"this_property": ["r²SCAN single point, 63 runs (spin-polarised): from 16 s (18 atoms, 256 k-points) to 8.6 min (144 atoms, 28 k-points) on 16 vCPUs (AMD EPYC), summing to 2.7 h.", "r²SCAN single point, 7 runs (144 atoms, 28 k-points, spin-polarised): 4.6 to 5.3 min each on 32 vCPUs (AMD EPYC), summing to 35 min.", "phonopy, phonon spectrum and thermal properties from given force constants (18 atoms): 2 s on 4 vCPUs (AMD EPYC).", "phonopy, phonon density of states from given force constants (18 atoms): 2 s on 4 vCPUs (AMD EPYC).", "phonopy, phonon dispersion from given force constants (18 atoms): 2 s on 4 vCPUs (AMD EPYC).", "Together these used 61 vCPU-hours."]}}